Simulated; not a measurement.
{"formula": "Cs2Ca2NpO6", "space_group": "C2/m", "property": "Mössbauer parameters", "of": {"nucleus": "237Np"}, "method": {"name": "r²SCAN", "program": "dft", "known_error": "In our tests its isomer shifts missed 6 measured ones by 6 mm/s on average, of a range of 92."}, "notes": ["The parameters are for atoms at rest. They are calculated with harder PAW data than usual. Velocities are for the γ ray of 59.54 keV. They are calculated without the U, on the structure and in the magnetic order that r²SCAN+U gave. The coupling is eQVzz, for the ground level's tabulated quadrupole moment Q of +3886 mb (Stone, IAEA, INDC(NDS)-0833, 2021).", "The isomer shift is against NpAl₂, from the density at the nucleus by a straight line that is fitted to the measured shifts of 6 sites. So few sites, of which only one is in a metal, make the known error itself unsure. The one of Np(VI) was missed by 16 mm/s when it was left out of the fit. We haven't compared this nucleus's calculated couplings with measured ones.", "Spin–orbit coupling is left out, which can move the gradients at and beside Np. In our tests it moved some heavy elements' by next to nothing, and Bi's in Bi₂Se₃ by over half.", "The gradients are those of the magnetic state, whose order, uneven filling of the orbitals or slight distortion can give a site a gradient or an asymmetry that the structure's symmetry forbids.", "The line was fitted to shifts from −57 to +35 mm/s, so one outside that range may be further off.", "The remaining notes are on the crystal's structure and ground state.", "The ground state's moments on neptunium are the spins alone, without the orbital moments that spin–orbit coupling brings. The real moments on neptunium, and their order, may be quite different, or they may vanish.", "With spin–orbit coupling a gap in r²SCAN+U is usually too narrow, so it needn't be nearer the real one than the gap without.", "r²SCAN+U can choose the wrong magnetic order, or give one to a crystal that really has none."], "caution": "The crystal's structure or ground state is in some doubt; see the notes after the results.", "values": {"sites": {"Np": {"isomer_shift_mm_per_s": -60, "quadrupole_coupling_mm_per_s": null}}}, "structure": {"cell": {"a": 6.059, "b": 10.32, "c": 7.243, "beta": 107.59}, "sites": [["Cs", "4g", 0, 0.1709, 0], ["Ca", "4h", 0, 0.3353, 0.5], ["Np", "2c", 0, 0, 0.5], ["O", "4i", 0.2351, 0, 0.3413], ["O", "8j", 0.2014, 0.1501, 0.6581]], "relaxed_in": "r²SCAN+U (U = 1 eV on Np)", "starting_structure": "a calculated one from the Alexandria database"}, "ground_state": {"method": "r²SCAN+U", "program": "dft", "energy_above_hull_meV_per_atom": 52, "magnetic_order": "ferromagnetic", "kind_of_order_is_decided_in_this_method": false}, "notes_on_the_results": {"notes": ["At Np the calculation gives a quadrupole coupling eQVzz of +76.93 mm/s, from Vzz = +39.3 at 57° to its shortest bond (to O) and η = 0.17, with Vzz in 10²¹ V/m².", "No quadrupole coupling is given as a value, since the f shell may be partly filled, and this calculation can't be relied on for which of its orbitals are filled.", "No hyperfine field is given, since at Np it usually comes mostly from the 5f electrons' orbital moment, which needs spin–orbit coupling.", "The remaining notes are on the crystal's structure and ground state.", "The magnetic order is undecided, since the lowest states are too close to rank with confidence.", "The electrons with a U may settle in several states, and this is the lowest that a search found in this cell."]}, "run_times": {"this_property": ["r²SCAN single point (11 atoms, 48 k-points, spin-polarised): 33 s on 4 vCPUs (Intel Xeon).", "r²SCAN single point (11 atoms, 192 k-points, spin-polarised): 15 s on 16 vCPUs (Intel Xeon).", "r²SCAN single point with electric field gradients (11 atoms, 192 k-points, spin-polarised, 800 eV cutoff): 92 s on 16 vCPUs (Intel Xeon).", "Together these used 31 vCPU-minutes."]}}